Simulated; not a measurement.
{"formula": "Sc2MgRh3", "space_group": "P-3m1", "property": "Bader charges", "method": {"name": "r²SCAN, with Bader's analysis of the density", "program": "our DFT code", "known_error": "In our tests on over 100 crystals, our DFT code's and VASP's mean charges of an element differed by 0.01 e in the median, and by about 0.3 e at most, in perchlorates, where our DFT code's match a calculation with all the electrons."}, "notes": ["Sites are numbered by element in the order of the structure's list, and are given only where an element's atoms differ by 0.05 e or more.", "A Bader charge is not an oxidation state: in a salt it's usually smaller, and in an alloy it also counts how the atoms share the space.", "Our own script averages the atoms' charges, and gives any maximum of the density on a bond between two like atoms of a non-metal or metalloid to those atoms.", "Electrons between the atoms, as in an electride, count as an atom's unless the density has a maximum there."], "caution": "The crystal's structure or ground state is in some doubt; see the notes after the results.", "values": {"mean_charges_e": {"Sc": 1.57, "Mg": 1.57, "Rh": -1.57}, "charges_of_unlike_sites_e": {"Rh1": -1.6, "Rh2": -1.62, "Rh3": -1.5}, "mean_basin_volumes_Å3": {"Sc": 9.9, "Mg": 5.3, "Rh": 23.4}}, "structure": {"cell": {"a": 4.483, "c": 10.973}, "sites": [["Sc", "1a", 0, 0, 0], ["Sc", "1b", 0, 0, 0.5], ["Sc", "2d", "1/3", "2/3", 0.1754], ["Mg", "2d", "1/3", "2/3", 0.665], ["Rh", "2c", 0, 0, 0.2492], ["Rh", "2d", "1/3", "2/3", 0.4181], ["Rh", "2d", "1/3", "2/3", 0.9176]], "relaxed_in": "r²SCAN", "starting_structure": "a calculated one from the Alexandria database"}, "ground_state": {"method": "r²SCAN", "program": "our DFT code", "energy_above_hull_meV_per_atom": 6, "magnetic_order": "none"}, "notes_on_the_results": {"notes": ["The remaining notes are on the crystal's structure and ground state.", "The crystal lies 6 meV per atom above another structure of this formula, one built by analogy with a form of Sc₂Rh₃Cd, in space group P-3m1 too but with its atoms arranged differently."]}, "run_times": {"this_property": ["Our DFT code, r²SCAN single point with Bader charges (12 atoms, 605 k-points): 31 s on 4 vCPUs (AMD EPYC)."]}}